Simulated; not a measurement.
{"formula": "CuAsO2", "space_group": "C2", "property": "spin–orbit splittings at the band edges", "method": {"name": "r²SCAN with spin–orbit coupling", "program": "dft", "known_error": "In our tests on 11 semiconductors with no atom heavier than tellurium, r²SCAN's split-off energies were typically 5% under the measured ones (in Carrier and Wei, arXiv:cond-mat/0403409), while its gaps are usually too narrow, and its spin splittings have had only one test against measurement (Sakano et al., arXiv:1205.3005)."}, "notes": ["The bands, and so the gap, were made self-consistent with spin–orbit coupling, with no atom moved.", "Coordinates of k are in the reciprocal axes of the conventional cell.", "The remaining notes are on the crystal's structure and ground state.", "r²SCAN binds monovalent Cu in oxides too weakly against divalent Cu and the metal, by about 0.1 eV for each Cu atom in our test against measurement. So it makes Cu₂O unstable against CuO and Cu, though the real one is stable.", "r²SCAN puts Cu's and Ag's filled d levels too high, so such a compound's gap is typically 0.8 to 1.5 eV too narrow, and can close."], "values": {"r²SCAN_gap_without_the_coupling_eV": 2.21, "r²SCAN_gap_with_the_coupling_eV": 2.17, "valence_top_at": "near k = (0.94, 0, 0.1)", "conduction_bottom_at": "near k = (0.48, 0.01, 0.22)", "valence_spin_splitting_meV": 4, "valence_spin_splitting_coefficient_α_eV_Å": "under 0.05", "conduction_spin_splitting_meV": 62}, "structure": {"cell": {"a": 8.594, "b": 4.775, "c": 6.131, "beta": 111.03}, "sites": [["Cu", "4c", 0.1318, 0, 0.3233], ["As", "4c", 0.1462, 0.9941, 0.8204], ["O", "4c", 0.2426, 0.3825, 0.3442], ["O", "4c", 0.2411, 0.3423, 0.8921]], "relaxed_in": "r²SCAN", "starting_structure": "a calculated one from the Alexandria database"}, "ground_state": {"method": "r²SCAN", "program": "dft", "energy_above_hull_meV_per_atom": 73, "magnetic_order": "none"}, "notes_on_the_results": {"notes": ["Without the coupling, neither edge is a threefold level that lies clear of the other bands, so no split-off energy is given.", "Spins at the valence edge: the band's two branches lie 3.9 meV apart. The edge lies 0.100 Å⁻¹ from the zone-boundary point k = (1, 0, 0), where time reversal makes them meet, and under 1 meV higher than the band there. Near that point they have no splitting that is linear in k, or one with a coefficient under 0.05 eV Å. The fit gives about 0.022, which is too small to be resolved here.", "Spins at the conduction edge: the band's two branches lie 62 meV apart, with their spins along [2 0 1]. The edge is a valley away from the k-points at which time reversal makes them meet, so it has no linear coefficient. Of such points the band comes nearest to the edge at the zone-boundary point k = (1, 0, 0), 86 meV higher, near which its branches part by 2αk, with α of 0.46 eV Å roughly along [2 0 −1] and next to nothing across it."]}, "run_times": {"this_property": ["r²SCAN+SOC single point with band energies (8 atoms, 72 k-points, with a search for the band edges over many further k-points): 18 s on 16 vCPUs (AMD EPYC)."]}}